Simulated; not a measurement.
{"formula": "Dy5Tl3", "space_group": "P6_3/mcm", "property": "phonon-limited electrical resistivity", "method": {"name": "An attempt at harmonic phonons and their coupling to the electrons by linear response in r²SCAN, without spin–orbit coupling", "program": "our DFT code", "known_error": "In our tests, several metals that have been made had an imaginary phonon in PBEsol, and of the 48 that didn't, three had one in r²SCAN."}, "notes": ["The remaining notes are on the crystal's structure and ground state.", "Dy is calculated as trivalent, with its 4f electrons held in the core, so their moment and levels are left out. Its PAW file is pslibrary's, regenerated with an added f projector that was set by agreement with VASP.", "The ground state's values with spin–orbit coupling are our DFT code's without it, plus the changes that VASP finds in r²SCAN, since our DFT code can't add it with our PAW files that hold 4f electrons in the core."], "structure": {"cell": {"a": 8.959, "c": 6.639}, "sites": [["Dy", "4d", "1/3", "2/3", 0], ["Dy", "6g", 0.2367, 0, 0.25], ["Tl", "6g", 0.5976, 0, 0.25]], "relaxed_in": "r²SCAN", "starting_structure": "a calculated one from the Materials Project"}, "values": {"resistivity_300K_microohm_cm": null}, "ground_state": {"method": "r²SCAN", "program": "our DFT code", "energy_above_hull_meV_per_atom": 14, "magnetic_order_without_4f_moments": "none"}, "notes_on_the_results": {"notes": ["No value is given. In r²SCAN it has an imaginary harmonic phonon, of 3.3i meV at Γ. The crystal may distort, or be held by its atoms' own motion, or the functional may be wrong. A mode this small can also come from too few k-points. Over the two modes of that frequency, Dy has 52% of the atoms' mean square displacement and Tl 48%. That displacement is 54% along c and 46% in the plane of a and b. Of the mean square motion between Dy and its nearest neighbours (Tl and Dy), 2% is along the bonds and the rest across them. Spin–orbit coupling is left out, which may matter with Tl."]}, "run_times": {"this_property": ["Our DFT code, r²SCAN single point (16 atoms, 36 k-points): 17 s on 4 vCPUs (Intel Xeon).", "Our DFT code, r²SCAN single point (16 atoms, 288 k-points): 21 s on 16 vCPUs (Intel Xeon).", "Our DFT code, r²SCAN relaxation (16 atoms, 150 k-points, 2 steps): 15 s on 16 vCPUs (Intel Xeon).", "Our DFT code, r²SCAN DFPT electron–phonon coupling with its ground state, Boltzmann resistivity and Eliashberg equations, stopped early after an imaginary phonon (16 atoms, 6×6×6 k-mesh, 2×2×2 q-mesh): 11 min on 60 vCPUs (Intel Xeon).", "Together these used 11 vCPU-hours."]}}